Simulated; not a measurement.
{"formula": "ZnGaON", "space_group": "Pmc2_1", "property": "lattice thermal conductivity", "of": {"temperature_K": 300}, "method": {"name": "the phonons' Boltzmann equation with three-phonon, four-phonon and isotope scattering, and wave-like tunnelling between branches, on forces from r²SCAN", "program": "The DFT code, phono3py 4.13 and FourPhonon 1.3, with our own scripts for the force constants", "known_error": "In our test of r²SCAN near 300 K on 44 crystals that are bonded in three dimensions, it lay typically 13% above single crystals' measured values and 50% above polycrystals', and one in ten was off by a factor of 2."}, "notes": ["The conductivity is a mean over directions, for the perfect lattice as it is at 0 K, whether or not that survives to this temperature.", "The force constants were fitted to the forces in 178 randomly displaced supercells, with Born charges found by perturbation theory with r²SCAN.", "The strongest bonds set the cubic forces' share, which says little of a loosely held atom.", "The carriers' medians are weighted by the heat that each mode carries, and that of the free path needn't be the product of the other two. These medians follow whichever modes still carry the heat, so more scattering can raise them.", "Branches are counted from the lowest at each wavevector.", "The phonons' mesh has 1,215 wavevectors, and a listed mode's share of the heat is that of all its equivalent wavevectors together. The modes nearest Γ also stand for the longer waves that the mesh misses, so their shares, and those of the lowest frequencies, depend on the mesh.", "The grains' walls are taken to scatter every phonon. The values by axis within one grain include tunnelling.", "The crystal is taken as perfectly ordered, and any mixing of its elements on one kind of site, as in a solid solution, would usually lower the conductivity, and greatly if their masses differ widely.", "Wavevectors q are in the reciprocal axes of the conventional cell.", "The remaining notes are on the crystal's structure and ground state.", "The gap of an oxide of Zn, Cd, In or tetravalent Sn in r²SCAN is often half the real one."], "values": {"conductivity_W_per_m_K": 38, "conductivity_by_axis_W_per_m_K": {"a": 40, "b": 34, "c": 39}, "isotopically_pure_conductivity_W_per_m_K": 39, "conductivity_in_100_nm_grains_W_per_m_K": 15, "conductivity_by_axis_within_one_100_nm_grain_W_per_m_K": {"a": 17, "b": 13, "c": 14}, "frequency_below_which_heat_is_carried_in_100_nm_grains_cm-1": {"50%": 109, "90%": 221}, "percent_of_heat_by_the_lowest_three_branches_in_100_nm_grains": 57, "lattice_thermal_diffusivity_mm2_per_s": 14, "isochoric_heat_capacity_MJ_per_m3_K": 2.69, "heat_carriers": {"median_free_path_nm": 270, "median_speed_km_per_s": 3.3, "median_lifetime_ps": 67, "percent_of_heat_capacity_that_carries_half_the_heat": 0.68}, "frequency_below_which_heat_is_carried_cm-1": {"50%": 64, "90%": 164}, "percent_of_heat_by_frequency_cm-1": {"0 to 50": 33, "50 to 75": 25, "75 to 100": 14, "100 to 125": 9, "125 to 150": 6, "150 to 175": 5, "175 to 200": 3, "200 to 225": 2, "over 225": 4}, "percent_of_heat_by_branch": {"1": 29, "2": 27, "3": 25, "4": 2, "5": 2, "6": 3, "7 to 24": 12}, "modes_that_carry_the_most_heat": [{"branch": 3, "at": "q = (1/15, 0, 0)", "equivalent_wavevectors": 2, "frequency_cm-1": 48, "speed_km_per_s": 6.6, "lifetime_ps": 230, "percent_of_heat": 3.8}, {"branch": 3, "at": "q = (0, 1/9, 0)", "equivalent_wavevectors": 2, "frequency_cm-1": 43, "speed_km_per_s": 6.5, "lifetime_ps": 190, "percent_of_heat": 2.8}, {"branch": 3, "at": "q = (0, 0, 1/9)", "equivalent_wavevectors": 2, "frequency_cm-1": 51, "speed_km_per_s": 7.0, "lifetime_ps": 150, "percent_of_heat": 2.7}, {"branch": 1, "at": "q = (1/15, 1/9, 1/9)", "equivalent_wavevectors": 8, "frequency_cm-1": 40, "speed_km_per_s": 3.3, "lifetime_ps": 220, "percent_of_heat": 2.7}, {"branch": 2, "at": "q = (1/15, 1/9, 1/9)", "equivalent_wavevectors": 8, "frequency_cm-1": 43, "speed_km_per_s": 3.6, "lifetime_ps": 170, "percent_of_heat": 2.5}, {"branch": 3, "at": "q = (0, 1/9, 1/9)", "equivalent_wavevectors": 4, "frequency_cm-1": 63, "speed_km_per_s": 6.4, "lifetime_ps": 92, "percent_of_heat": 2.3}, {"branch": 2, "at": "q = (0, 1/9, 1/9)", "equivalent_wavevectors": 4, "frequency_cm-1": 36, "speed_km_per_s": 3.8, "lifetime_ps": 250, "percent_of_heat": 2.2}, {"branch": 3, "at": "q = (1/15, 1/9, 0)", "equivalent_wavevectors": 4, "frequency_cm-1": 64, "speed_km_per_s": 6.5, "lifetime_ps": 85, "percent_of_heat": 2.2}], "heat_capacity_weighted_anharmonic_linewidth_percent_of_frequency": 1.1, "cubic_forces_at_classical_thermal_displacements_percent_of_harmonic": 17, "four_phonon_percent_of_heat_carrying_phonons_scattering": 7, "tunnelling_percent_of_conductivity": 0}, "structure": {"cell": {"a": 3.203, "b": 5.593, "c": 5.199}, "sites": [["Zn", "2a", 0, 0.1532, 0], ["Ga", "2b", 0.5, 0.329, 0.4868], ["O", "2b", 0.5, 0.3481, 0.8582], ["N", "2a", 0, 0.1821, 0.3791]], "relaxed_in": "r²SCAN", "starting_structure": "a calculated one from the Open Quantum Materials Database"}, "ground_state": {"method": "r²SCAN", "program": "dft", "energy_above_hull_meV_per_atom": 42, "magnetic_order": "none"}, "notes_on_the_results": {"notes": ["The conductivity would be 7% higher without four-phonon scattering, and 1% lower in the relaxation-time approximation.", "Our own correction for the longest sound waves, which phono3py's mesh samples poorly, gives 15% of the conductivity.", "By the fitted force constants, the lowest optical mode at Γ is 109 cm⁻¹, moving the atoms mostly along a, with 88% of its kinetic energy on Zn; and the lowest mode of the waves that double the cell, at q = (0, 1/2, 0), is 79 cm⁻¹, moving the atoms mostly along a, with 49% of its kinetic energy on Ga and 35% on Zn. A mode can be low because its atoms are heavy, so these shares needn't show which atom is held most loosely.", "A separate calculation of its harmonic spectrum, by frozen waves, found no imaginary mode at its own wavevectors.", "The remaining notes are on the crystal's structure and ground state.", "The crystal lies 42 meV per atom above another structure of this formula, one from our own calculations in space group P3m1."]}, "run_times": {"this_property": ["Drawing of randomly displaced supercells: 2 s on 4 vCPUs (AMD EPYC).", "r²SCAN single point, 148 runs: from 7 s (24 atoms, 18 k-points) to 29 s (40 atoms, 15 k-points) on 4 vCPUs (AMD EPYC), summing to 38 min.", "r²SCAN single point, 34 runs: from 6 s (40 atoms, 18 k-points) to 12 s (40 atoms, 3×3×3 k-mesh) on 16 vCPUs, summing to 4.6 min.", "r²SCAN DFPT permittivity and Born charges with their ground state (8 atoms, 160 k-points, further k-points of its own for the field's response): 28 s on 16 vCPUs (AMD EPYC).", "phono3py and FourPhonon, phonon Boltzmann transport with three-phonon scattering and randomly sampled four-phonon processes, after a fit of force constants to given forces (8 atoms, 1,215 three-phonon q-points): 4.1 min on 16 vCPUs (AMD EPYC).", "Together these used 5.0 vCPU-hours."]}}